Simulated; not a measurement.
{"formula": "Ba2SrBi2", "space_group": "Ibam", "property": "orbital make-up of the electronic states", "method": {"name": "r²SCAN+rVV10, with Löwdin's projections of the states", "program": "our DFT code", "known_error": "In our tests on 61 crystals, our DFT code and VASP agreed within 0.05 eV on a centre and 1 point on a share nine times in ten, but another choice of orbitals often changes a share by 10 to 60% of itself, and typically moves a centre by 0.1 eV, or by 0.3 for an early metal's d and 0.7 for a metal's p."}, "notes": ["Our DFT code projects the states on free atoms' orbitals, made orthogonal by Löwdin's method, and our own script averages over energy, so counts and shares are approximate.", "A shell's centre is the mean energy of the middle 80% of its filled states, over all its element's atoms, and its marks are the means around their 10% and 90% points. Its count includes its share of the bonds, so a formally empty shell has one too.", "Energies are from the valence-band top, and states are counted down to −17 eV. A shell may have gaps between its marks, so its centre is a mean and needn't be a level. Weight in a distant band can pull a mark far out, and the centre too.", "The shares of the highest filled and the lowest empty state are means over any states that are degenerate with them. Those within 0.3 eV can differ, since a flatter band nearby can outweigh that state.", "The rest of the states lies in shells that aren't named, such as most elements' outer s, or in no orbital, as between the atoms. At the lowest empty state it is so large that the named shells are a poor description. Most metals' empty p shells aren't projected on, so their neighbours' counts and shares take in part of that weight.", "The empty d shells of Ba and Sr are projected on for the shares, and not for the counts.", "The d shells of Ba and Sr are wide enough to take in part of the neighbours' states, so their weight in the filled states can be too high.", "These states are calculated without spin–orbit coupling, which would split Ba 5p and Bi 6p, and could mix or swap the make-up of the band edges.", "The remaining notes are on the crystal's structure and ground state.", "The ground state's two gaps alone don't show whether spin–orbit coupling has inverted the bands.", "Without spin–orbit coupling, the gap in r²SCAN+rVV10 of a compound of Pb, Bi or Po can be far wider than the real one, as it is in PbTe and Bi₂Te₃.", "With spin–orbit coupling a gap in r²SCAN+rVV10 is usually too narrow, unless the bands are inverted, so it needn't be nearer the real one than the gap without."], "caution": "The crystal's structure or ground state is in some doubt; see the notes after the results.", "values": {"filled_shells": {"Ba 5p": {"electrons_per_atom": 6.0, "centre_eV": -13.95, "lower_mark_eV": -14.1, "upper_mark_eV": -13.8}, "Bi 6s": {"electrons_per_atom": 1.8, "centre_eV": -9.74, "lower_mark_eV": -9.9, "upper_mark_eV": -9.7}, "Bi 6p": {"electrons_per_atom": 4.9, "centre_eV": -1.19, "lower_mark_eV": -2.0, "upper_mark_eV": -0.6}}, "shares_within_0.3_eV_of_the_valence_band_top_percent": {"Bi 6p": 82, "Ba 5d": 9, "Sr 4d": 4, "the rest": 4}, "shares_within_0.3_eV_of_the_conduction_band_bottom_percent": {"Ba 5d": 42, "Bi 6s": 10, "Sr 4d": 10, "Bi 6p": 7, "the rest": 31}, "shares_of_the_highest_filled_state_percent": {"Bi 6p": 92, "Sr 4d": 2, "Ba 5d": 1, "the rest": 5}, "shares_of_the_lowest_empty_state_percent": {"Bi 6s": 21, "Ba 5d": 8, "Bi 6p": 6, "Sr 4d": 3, "the rest": 62}}, "structure": {"cell": {"a": 8.938, "b": 13.833, "c": 7.432}, "sites": [["Ba", "8j", 0.1425, 0.3555, 0], ["Sr", "4a", 0, 0, 0.25], ["Bi", "8j", 0.2474, 0.6133, 0]], "relaxed_in": "r²SCAN+rVV10", "starting_structure": "a calculated one from the Alexandria database"}, "ground_state": {"method": "r²SCAN+rVV10", "program": "our DFT code", "energy_above_hull_meV_per_atom": 62, "magnetic_order": "none"}, "notes_on_the_results": {"notes": ["The highest energy at which Ba 5p holds most of the states is −13.83 eV, and the next band begins 3.70 eV above that.", "The remaining notes are on the crystal's structure and ground state.", "Another structure of this formula, one from Alexandria in space group Cmc2_1, lies 27 meV per atom below the crystal."]}, "run_times": {"this_property": ["Our DFT code, r²SCAN+rVV10 single point with density of states, 2 runs (10 atoms, 5×5×5 k-mesh, 9×9×9 k-mesh for the density of states): 36 to 42 s each on 16 vCPUs (AMD EPYC).", "Of these, the runs added for the analysis of the shells (methods run: r²SCAN+rVV10) used 9.6 vCPU-minutes.", "Of these, the runs added for the analysis of the band edges (methods run: r²SCAN+rVV10) used 11 vCPU-minutes.", "A calculation may also rest on runs that weren't added for it."]}}